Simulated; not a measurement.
{"formula": "Rb3AgPu2S6", "space_group": "C2/m", "property": "effective masses", "method": {"name": "r²SCAN+rVV10 without spin–orbit coupling or phonons, as the bare bands' conductivity masses, averaged over each edge's carriers at 300 K", "program": "The DFT code and BoltzTraP2 26.3.1"}, "notes": ["A carrier's mass is the harmonic mean over directions.", "The distance to the next band is the least at one k-point, among the states within 0.1 eV of the edge.", "The moments are held in their order, which a real crystal may have lost at 300 K. Another order, even of nearly the same energy, can halve or double a heavy mass.", "Values are capped at 50 mₑ. A heavier mass is only rough, and the interpolation's noise can make it far too light.", "In reality an actinide's 5f bands are much changed by spin–orbit coupling and by correlation, which are left out, so the figures for any edge that is made of them are only a rough guide.", "The remaining notes are on the crystal's structure and ground state.", "A partly filled 5f shell has several states in r²SCAN, and a calculation can end in one that is up to 0.1 eV per atom above the lowest, with another gap and another ranking of the magnetic orders.", "r²SCAN puts the filled 5f levels of plutonium too high and the empty ones too low, so the real gap may be much wider than r²SCAN's.", "r²SCAN+rVV10 can choose the wrong magnetic order, or give one to a crystal that really has none."], "caution": "Some of these results are doubtful; see the notes after them.", "values": {"electron_mass_mₑ": 19, "electron_masses_by_direction_mₑ": {"along a": 6.7, "normal to the ab plane": "over 50", "along b": "over 50"}, "electron_density_of_states_mass_mₑ": 14, "effective_density_of_conduction_states_at_300_K_per_cm3": 1.4e+21, "distance_to_the_next_conduction_band_of_its_spin_eV": 0.03, "hole_mass_mₑ": 3.1, "hole_masses_by_direction_mₑ": {"at 8° from [10−1]": 1.7, "along b": 3.0, "along [101]": 17}, "hole_density_of_states_mass_mₑ": 6.1, "effective_density_of_valence_states_at_300_K_per_cm3": 3.8e+20, "distance_to_the_next_valence_band_of_its_spin_eV": 0.0}, "structure": {"cell": {"a": 6.927, "b": 12.279, "c": 7.919, "beta": 107.17}, "sites": [["Rb", "2a", 0, 0, 0], ["Rb", "4g", 0, 0.3443, 0], ["Ag", "2d", 0, 0.5, 0.5], ["Pu", "4h", 0, 0.1664, 0.5], ["S", "4i", 0.2156, 0, 0.6899], ["S", "8j", 0.2417, 0.3222, 0.6965]], "relaxed_in": "r²SCAN+rVV10", "starting_structure": "a calculated one from the Alexandria database"}, "ground_state": {"method": "r²SCAN+rVV10", "program": "dft", "energy_above_hull_meV_per_atom": 45, "magnetic_order": "antiferromagnetic"}, "notes_on_the_results": {"notes": ["Electrons: 6.66 mₑ along a, 240 normal to the ab plane and 650 along b, with a harmonic mean of 19.3. Their density-of-states mass, with all bands and valleys, is 14.4 mₑ. At the edge's own wavevector, the next band of its spin lies 0.06 eV higher. Among the states within 0.1 eV of the edge, that vertical distance falls to about 0.03 eV.", "The gap of these bands, 0.54 eV, is well under HSE06's, 1.37, so their edges may be other states than the real ones, or have other shapes.", "The magnetic cell is twice as large as the crystal's primitive cell. That folds the bands, so the next band can be the same one, brought from another wavevector.", "The remaining notes are on the crystal's structure and ground state.", "The ground state's moments on plutonium are the spins alone, without the orbital moments that spin–orbit coupling brings. The real moments on plutonium, and their order, may be quite different, or they may vanish."], "on_the_method": {"known_error": "We have no test on magnets or on bands as narrow as its electrons' and holes', whose masses depend strongly on the functional, and whose real carriers often hop as small polarons."}}, "run_times": {"this_property": ["r²SCAN+rVV10 single point with band energies, 6 runs (24 atoms, 80 k-points, spin-polarised): from 65 s (bands at 32 k-points) to 13 min (bands at 257 k-points) on 16 vCPUs, summing to 31 min.", "BoltzTraP2, band interpolation and Boltzmann transport (24 atoms, 20 bands, 473 irreducible k-points): 7 s on 4 vCPUs (Intel Xeon).", "Together these used 8.2 vCPU-hours."]}}